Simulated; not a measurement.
{"formula": "Bi2ZnFeO6", "space_group": "R3", "property": "phonon spectrum", "method": {"name": "harmonic phonons by finite displacements in r²SCAN+U", "program": "The DFT code for the forces and phonopy 4.13 for the interpolation, with our own scripts for the force constants and sums", "known_error": "In our tests of r²SCAN on magnetic insulators, mostly with a U, the highest optical frequency at Γ, without any longitudinal shift, was typically 1% from the measured one and at worst 35% (17 crystals), and the entropy, which lacks the spins' part, up to 22% too low (4)."}, "notes": ["The force constants are from frozen waves at 8 distinct wavevectors, on a superlattice that is at least 11 Å across.", "Its magnetic state has less symmetry than its space group, as has any distortion that comes with it, which can split modes, and where it makes two kinds of one named point, the softer is listed.", "The sums over the modes are given whether or not the crystal survives to each temperature, and leave out anharmonicity, thermal expansion and the spins' part.", "An instability between the calculated wavevectors could be missed, as could a weak one to a uniform strain.", "The Debye temperature is that of a Debye spectrum with the same mean frequency, and can lie far from the usual one, which rests on the sound waves.", "The dispersion's lines are in the reciprocal axes of the conventional cell, and run from Γ up to the wave that doubles the primitive cell. A point with * is interpolated, which is least sure for the lowest branches, and can make a real mode imaginary. The moments make some equivalent directions unlike. Each line is only one of those, and its indices don't say which. Without the LO–TO splitting, its longitudinal modes may be too low at ζ = 0, and any interpolated point is less sure.", "Wavevectors q are in the reciprocal axes of the conventional cell.", "The vibrations are calculated without spin–orbit coupling, which can shift them with such heavy atoms.", "The remaining notes are on the crystal's structure and ground state.", "In our tests on oxides, the gap in r²SCAN with a U missed measured ones by 0.5 eV on average, and was about as often too wide as too narrow.", "r²SCAN+U can choose the wrong magnetic order, or give one to a crystal that really has none."], "caution": "Some of these results are doubtful; see the notes after them.", "structure": {"cell": {"a": 5.564, "c": 14.193}, "sites": [["Bi", "3a", 0, 0, 0], ["Bi", "3a", 0, 0, 0.4926], ["Zn", "3a", 0, 0, 0.2193], ["Fe", "3a", 0, 0, 0.7141], ["O", "9b", 0.0723, 0.7097, 0.2794], ["O", "9b", 0.0902, 0.3484, 0.7766]], "relaxed_in": "r²SCAN+U (U = 2.5 eV on Fe)", "starting_structure": "a calculated one from the Alexandria database"}, "values": {"has_imaginary_modes": false, "highest_frequency_cm-1": 593, "optical_frequencies_at_gamma_cm-1": [96, 99, 107, 154, 156, 158, 194, 201, 204, 246, 248, 265, 275, 277, 284, 322, 325, 330, 360, 369, 400, 405, 456, 476, 479, 483, 593], "frequencies_at_zone_boundary_cm-1": {"q = (1/2, 0, 1/2)": [50, 68, 72, 77, 87, 99, 148, 158, 170, 183, 195, 205, 226, 239, 256, 279, 289, 315, 336, 340, 345, 368, 382, 416, 435, 444, 460, 498, 543, 569], "q = (0, 1/2, 1)": [54, 65, 69, 80, 86, 123, 143, 152, 153, 169, 188, 209, 229, 249, 257, 283, 288, 300, 317, 351, 365, 373, 406, 419, 443, 447, 466, 494, 527, 564], "q = (0, 0, 3/2)": [64, 66, 73, 75, 85, 93, 160, 164, 166, 203, 206, 209, 234, 238, 267, 273, 277, 286, 335, 340, 374, 378, 416, 423, 426, 450, 457, 465, 514, 583]}, "dispersion_cm-1": {"(ζ, 0, 0)": {"ζ = 0": [0, 0, 0, 96, 99, 107, 154, 156, 158, 194, 201, 204, 246, 248, 265, 275, 277, 284, 322, 325, 330, 360, 369, 400, 405, 456, 476, 479, 483, 593], "ζ = 3/4*": [51, 64, 77, 85, 92, 98, 147, 163, 166, 193, 199, 215, 221, 245, 257, 272, 286, 300, 325, 337, 360, 383, 397, 415, 436, 440, 463, 490, 513, 582], "ζ = 3/2": [57, 66, 69, 80, 87, 121, 142, 152, 155, 163, 190, 210, 230, 248, 258, 281, 287, 305, 316, 348, 366, 368, 410, 418, 440, 453, 464, 501, 528, 561]}, "(ζ, ζ, 0)": {"ζ = 0": [0, 0, 0, 96, 99, 107, 154, 156, 158, 194, 201, 204, 246, 248, 265, 275, 277, 284, 322, 325, 330, 360, 369, 400, 405, 456, 476, 479, 483, 593], "ζ = 1/3*": [60, 69, 72, 77, 94, 99, 147, 151, 166, 182, 196, 208, 218, 252, 262, 279, 289, 308, 317, 345, 357, 364, 388, 404, 437, 449, 462, 508, 546, 557], "ζ = 1/2": [54, 65, 69, 80, 86, 123, 143, 152, 153, 169, 188, 209, 229, 249, 257, 283, 288, 300, 317, 351, 365, 373, 406, 419, 443, 447, 466, 494, 527, 564]}, "(0, 0, ζ)": {"ζ = 0": [0, 0, 0, 96, 99, 107, 154, 156, 158, 194, 201, 204, 246, 248, 265, 275, 277, 284, 322, 325, 330, 360, 369, 400, 405, 456, 476, 479, 483, 593], "ζ = 3/4*": [40, 42, 58, 87, 93, 99, 155, 159, 164, 200, 207, 211, 229, 251, 269, 276, 288, 295, 314, 333, 356, 369, 375, 409, 416, 459, 464, 480, 490, 592], "ζ = 3/2": [64, 66, 73, 75, 85, 93, 160, 164, 166, 203, 206, 209, 234, 238, 267, 273, 277, 286, 335, 340, 374, 378, 416, 423, 426, 450, 457, 465, 514, 583]}}, "density_of_states": {"bin_width_cm-1": 40, "percent_of_modes": [1, 10, 9, 7, 9, 8, 10, 7, 8, 7, 7, 7, 5, 2, 3]}, "mean_frequency_cm-1": 275, "mean_frequency_by_element_cm-1": {"Bi": 105, "Zn": 164, "Fe": 241, "O": 356}, "debye_temperature_of_the_mean_frequency_K": 527, "widest_gap_cm-1": 19, "branch_groups": [{"branches": 6, "range_cm-1": [0, 123], "kinetic_energy_percent": {"Bi": 80}}, {"branches": 24, "range_cm-1": [142, 593], "kinetic_energy_percent": {"O": 73, "Fe": 11, "Zn": 10}}], "zero_point_energy_meV_per_atom": 51.1, "vibrational_free_energy_meV_per_atom": {"50 K": 51, "100 K": 48, "200 K": 36, "298 K": 14, "600 K": -90, "1000 K": -286}, "vibrational_entropy_J_per_K_mol_atoms": {"50 K": 2.4, "100 K": 7.2, "200 K": 17.0, "298 K": 24.7, "600 K": 40.6, "1000 K": 53.0}, "isochoric_heat_capacity_J_per_K_mol_atoms": {"50 K": 4.4, "100 K": 10.2, "200 K": 17.8, "298 K": 21.0, "600 K": 23.8, "1000 K": 24.5}, "isochoric_specific_heat_at_298_K_J_per_g_K": 0.331, "mean_on_site_force_constant_N_per_m": {"Bi": 188, "Zn": 120, "Fe": 225, "O": 132}, "rms_displacement_along_one_axis_at_298_K_Å": {"Bi": 0.08, "Zn": 0.088, "Fe": 0.077, "O": 0.093}, "rms_displacement_along_one_axis_at_0_K_Å": {"Bi": 0.031, "Zn": 0.043, "Fe": 0.04, "O": 0.06}, "rms_displacement_by_axis_at_298_K_Å": {"Bi": {"c": 0.082, "perpendicular to c": 0.079}, "Zn": {"c": 0.095, "perpendicular to c": 0.085}, "Fe": {"c": 0.084, "perpendicular to c": 0.073}, "O": {"c": 0.097, "perpendicular to c": 0.091}}}, "ground_state": {"method": "r²SCAN+U", "program": "dft", "energy_above_hull_meV_per_atom": 88, "magnetic_order": "antiferromagnetic", "kind_of_order_is_decided_in_this_method": false}, "notes_on_the_results": {"notes": ["With so small a gap the electrons are smeared by 0.15 eV, as a metal's are, which can put some of them across it.", "The band gap in r²SCAN+U is too small for Born charges, so the LO–TO splitting is left out near Γ, and the top of each band of modes may be too low. So may the highest frequency, and any gap between the bands may be too wide or not be real.", "The zone's boundary is listed only where a wave doubles the cell. The softest mode there has 67% of its kinetic energy on Bi and 19% on O. O moves furthest.", "The forces are those of its calculated antiferromagnetic order at 0 K.", "The remaining notes are on the crystal's structure and ground state.", "The magnetic order is undecided, since the states that were compared may fill their orbitals differently.", "In its magnetic order, a distortion strains the crystal by up to 0.5% and shifts atoms by up to 0.02 Å, which is averaged out in the structure that is given."]}, "run_times": {"this_property": ["r²SCAN+U single point, 280 runs (spin-polarised): from 50 s (20 atoms, 256 k-points) to 5.5 min (40 atoms, 128 k-points) on 16 vCPUs, summing to 13 h.", "phonopy, phonon spectrum and thermal properties from given force constants (10 atoms): 3 s on 4 vCPUs (AMD EPYC).", "phonopy, phonon density of states from given force constants (10 atoms): 2 s on 4 vCPUs (AMD EPYC).", "phonopy, phonon dispersion from given force constants (10 atoms): 2 s on 4 vCPUs (AMD EPYC).", "Together these used 212 vCPU-hours."]}}